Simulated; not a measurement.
{"formula": "Ni9GaSi2", "space_group": "P4/mmm", "property": "magnetic ground state among collinear orders", "method": {"name": "r²SCAN", "program": "dft", "known_error": "On metals of V to Ni other than oxides and halides in our tests, it told rightly whether a magnet has a net moment or is an antiferromagnet in 82 of 96, made strong magnets' net moments 14% too large on average, and gave moments to 13 of 22 that have no magnetic order. Its competing phases and elements may have used any of our builds. Put on one zero, their energies agreed within 0.13 meV per atom in nine of ten, but about one magnetic run in fifty ended in another state."}, "notes": ["The moments are spins alone, and a site's is that within a sphere whose radius is about 0.4 of its atom's shortest bond.", "A label such as Ni1 counts that element's sites, in the structure's order.", "Moments that are too large can reverse the polarisation's sign, as they do in iron.", "In our tests r²SCAN made most magnetic metals' net moments too large, a few by over half. A weak moment can be several times too large, and even a large one may not be real."], "caution": "Some of these results are doubtful; see the notes after them.", "values": {"magnetic_order": "ferromagnetic", "kind_of_order_is_decided_in_this_method": true, "net_moment_μB_per_formula_unit": 1.44, "magnetisation_T": 0.13, "site_moments_μB": {"Ni1": 0.25, "Ni2": 0.15, "Ni3": 0.18, "Ni4": 0.22}, "spin_polarisation_at_fermi_level_percent": -77, "list_of_orders": [{"order": "parallel spins", "energy_meV_per_magnetic_atom": 0}, {"order": "no moments", "energy_meV_per_magnetic_atom": 6.4}]}, "structure": {"cell": {"a": 3.49, "c": 10.467}, "sites": [["Ni", "1a", 0, 0, 0], ["Ni", "2e", 0, 0.5, 0.5], ["Ni", "2g", 0, 0, 0.3367], ["Ni", "4i", 0, 0.5, 0.1731], ["Ga", "1c", 0.5, 0.5, 0], ["Si", "2h", 0.5, 0.5, 0.3336]], "relaxed_in": "r²SCAN", "starting_structure": "a calculated one from the Alexandria database"}, "ground_state": {"method": "r²SCAN", "program": "dft", "energy_above_hull_meV_per_atom": 0}, "notes_on_the_results": {"notes": ["By their coarse meshes of k-points, the list's energies can be several meV off.", "The polarisation is averaged over about 0.1 eV, and is negative since it favours the minority spin.", "DFT often gives a metal weak moments that the real one lacks, so this one's may not be real.", "This is the lowest state found from ten collinear starts. The list's distances and energies, per Ni, are from rougher runs with fewer k-points, on the structure relaxed from parallel spins. With the full k-points, and relaxed only where that promised a gain, the best other state lies 6.7 meV per Ni higher."]}}